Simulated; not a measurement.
{"formula": "CaV2O5", "space_group": "Cmcm", "property": "dielectric response", "method": {"name": "r²SCAN+U (U = 1 eV on V) finite displacements for the vibrations and the Born charges, by forces and Berry phases, and HSE06 perturbation theory for the electronic permittivity, at 0 K, in its magnetic order", "program": "dft", "known_error": "In our tests of this method on magnetic insulators in which HSE06 gave a value, most of them with a U, the electronic permittivity was typically 5% from the measured one (12 crystals, whose mean errors reached 10%), and the static one typically 7% (15, many measured at room temperature, whose mean errors reached 21%)."}, "notes": ["Perturbation theory here doesn't take r²SCAN with spin, so the electronic permittivity is HSE06's, on the same structure.", "The indices and the reflectance, at normal incidence, hold well below the gap and above the vibrations, and the polarisability is by Clausius and Mossotti's relation. A single permittivity is a mean over directions, and the single index and the reflectance follow from the mean electronic permittivity. The principal indices are listed lowest first, and the birefringence is their spread.", "Tensors have x along a and y in the plane of a and b, and a Born tensor is that of the atom at its site's listed position, with a row for each direction of the field. An element's sites are numbered in the structure's order.", "The listed frequencies are harmonic, at Γ and transverse, with each degenerate set given once. Stability away from Γ wasn't calculated.", "The remaining notes are on the crystal's structure and ground state.", "r²SCAN+U can choose the wrong magnetic order, or give one to a crystal that really has none.", "A U can give moments to a compound with one d electron that really has none, as it does the metal SrVO₃, and VO₂, whose ions really pair."], "structure": {"cell": {"a": 3.744, "b": 11.037, "c": 11.163}, "sites": [["Ca", "4c", 0, 0.1016, 0.25], ["V", "8f", 0, 0.203, 0.5962], ["O", "4c", 0, 0.7126, 0.25], ["O", "8f", 0, 0.0577, 0.6181], ["O", "8f", 0, 0.2389, 0.0749]], "relaxed_in": "r²SCAN+U (U = 1 eV on V)", "starting_structure": "a calculated one from the Alexandria database"}, "values": {"static_permittivity": 7.03, "electronic_permittivity": 3.3, "ionic_permittivity": 3.74, "refractive_index": 1.82, "principal_refractive_indices": [1.784, 1.817, 1.845], "birefringence": 0.061, "reflectance_below_the_gap": 0.084, "electronic_polarisability_Å3_per_formula_unit": 11.9, "static_permittivity_tensor": [[7.33, 0, 0], [0, 5.96, 0], [0, 0, 7.82]], "electronic_permittivity_tensor": [[3.3, 0, 0], [0, 3.18, 0], [0, 0, 3.4]], "born_charges_e": [{"site": "Ca", "mean": 2.59, "tensor": [[2.07, 0, 0], [0, 3.27, 0], [0, 0, 2.44]]}, {"site": "V", "mean": 3.36, "tensor": [[3.58, 0, 0], [0, 2.82, 0.06], [0, -0.24, 3.66]]}, {"site": "O1", "mean": -2.22, "tensor": [[-1.58, 0, 0], [0, -1.59, 0], [0, 0, -3.5]]}, {"site": "O2", "mean": -1.52, "tensor": [[-0.68, 0, 0], [0, -2.83, 0.46], [0, 0.83, -1.05]]}, {"site": "O3", "mean": -2.02, "tensor": [[-3.15, 0, 0], [0, -0.84, -0.07], [0, -0.13, -2.09]]}], "infrared_active_frequencies_cm-1": [127, 163, 193, 199, 231, 238, 253, 297, 393, 421, 473, 500, 516, 518, 620, 663, 951, 986], "permittivity_that_each_adds": [0.04, 0.1, 0.06, 0.06, 0.0, 0.32, 0.34, 0.15, 0.1, 0.04, 0.68, 0.55, 0.11, 0.97, 0.0, 0.0, 0.03, 0.19], "other_optical_frequencies_cm-1": [90, 104, 116, 128, 144, 162, 209, 211, 244, 289, 302, 303, 313, 338, 345, 352, 410, 472, 481, 492, 549, 555, 571, 578, 664, 990, 1011], "highest_polar_longitudinal_frequency_cm-1": 1077}, "measured": ["Measured on CaV2O5 (Pmmn): highest zone-centre phonon 956 cm⁻¹ (unpolarized infrared reflectivity)."], "ground_state": {"method": "r²SCAN+U", "program": "dft", "energy_above_hull_meV_per_atom": 67, "magnetic_order": "antiferromagnetic"}, "notes_on_the_results": {"notes": ["Of the 3.74 that the ions add to the mean permittivity, 0.97 comes from the vibration at 518 cm⁻¹ (kinetic energy 69% O and 31% V), 0.68 from that at 473 cm⁻¹ (77% O, 12% Ca and 11% V) and 0.55 from that at 500 cm⁻¹ (83% O and 16% V). The lowest vibration that adds 0.1 or more is at 163 cm⁻¹ (65% O and 34% Ca), and adds 0.10. The polar vibrations' mean frequency, weighted by what each adds and taken over inverse squares, is 351 cm⁻¹. That leaves out those under 163 cm⁻¹, which together add only 0.04.", "The lowest optical vibration's kinetic energy is 61% O and 39% V, and the highest one's 75% O and 25% V.", "The structure's symmetry forbids piezoelectricity.", "For comparison, the crystal was relaxed again and calculated wholly in PBEsol, with a U of 2.4 eV on V. Its volume there is 0.8% smaller. Its gap on the k-mesh is then 1.89 eV. That gives a mean electronic permittivity of 3.81 and a static one of 7.62, with the lowest vibration at 88 cm⁻¹. That relaxation, and any run in PBEsol with phonons or Berry phases, count in this record's times, but not in its values.", "The remaining notes are on the crystal's structure and ground state.", "The crystal lies 67 meV per atom above another structure of this formula, one from the Materials Project in space group Pmmn."]}, "run_times": {"this_property": ["r²SCAN+U finite-difference Γ-point phonons with their ground state (16 atoms, 80 k-points, spin-polarised): 3.8 min on 16 vCPUs (AMD EPYC).", "r²SCAN+U single point with Berry-phase polarisation, 19 runs (16 atoms, 192 k-points, spin-polarised): 13 to 66 s each on 16 vCPUs, summing to 9.4 min.", "HSE06 single point (16 atoms, 24 k-points, spin-polarised): 89 s on 16 vCPUs (AMD EPYC).", "HSE06 DFPT permittivity and Born charges with their ground state (16 atoms, 24 k-points, further k-points of its own for the field's response, spin-polarised): 3.3 min on 32 vCPUs (AMD EPYC).", "PBEsol+U single point, 4 runs (16 atoms, spin-polarised): from 10 s (24 k-points, light settings) to 18 s (48 k-points) on 4 vCPUs (Intel Xeon), summing to 54 s.", "PBEsol+U single point (16 atoms, 180 k-points, spin-polarised): 13 s on 16 vCPUs (AMD EPYC).", "PBEsol+U search for the lowest filling of the orbitals, 2 runs (16 atoms, 12 k-points, spin-polarised, light settings): 9 s each on 4 vCPUs (Intel Xeon).", "PBEsol+U relaxation (16 atoms, 48 k-points, spin-polarised, 5 steps): 9 s on 16 vCPUs (AMD EPYC).", "PBEsol+U single point with band energies, 2 runs (16 atoms, 180 k-points, spin-polarised): 14 s (bands at 51 k-points) and 36 s (bands at 108 k-points) on 16 vCPUs.", "PBEsol+U DFPT Γ-point phonons, permittivity and Born charges with their ground state (16 atoms, 80 k-points, further k-points of its own for the field's response, spin-polarised): 89 s on 16 vCPUs (AMD EPYC).", "Together these used 6.5 vCPU-hours."]}}